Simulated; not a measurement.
{"formula": "Sr3TeO6", "space_group": "R-3", "property": "elastic stiffness", "method": {"name": "r²SCAN, from the stresses under strains of about 1% with the atoms relaxed, at 0 K", "program": "dft", "known_error": "In our tests of r²SCAN on semiconductors and insulators without moments, the bulk modulus was typically 6% from the measured one (167 crystals), and the shear modulus 4%, mostly too high (57)."}, "notes": ["The constants are the independent ones, in Voigt's notation, with x along a and y in the plane of a and b.", "The first three moduli are a polycrystal's, as Hill's means of Reuss's and Voigt's bounds, and they give the sound speeds and the Debye temperature. The hydrostatic bulk modulus is a single crystal's, in the limit of zero pressure. The minimum conductivity is Cahill's estimate of what vibrations alone would carry in the same solid fully disordered, at high temperature, and isn't the crystal's.", "An elastically stable crystal can still have unstable vibrations.", "The values leave out spin–orbit coupling.", "The remaining notes are on the crystal's structure and ground state.", "The gap in r²SCAN is typically 20 to 30% too narrow, by our tests."], "caution": "Some of these results are doubtful; see the notes after them.", "values": {"bulk_modulus_GPa": 106, "shear_modulus_GPa": 41.4, "young_modulus_GPa": 110, "poisson_ratio": 0.33, "elastically_stable": true, "elastic_constants_GPa": {"C11": 188, "C12": 81.7, "C13": 61.7, "C33": 171, "C44": 36.7, "C14": -21.9, "C15": -7.8}, "density_g_per_cm3": 5.39, "hydrostatic_bulk_modulus_GPa": 105, "bulk_modulus_bounds_GPa": [105, 106], "shear_modulus_bounds_GPa": [34.8, 48.0], "universal_anisotropy_index": 1.9, "bulk_over_shear_modulus": 2.56, "young_moduli_along_x_y_z_GPa": [114, 114, 142], "linear_compressibilities_along_x_y_z_per_TPa": [2.84, 2.84, 3.81], "longitudinal_sound_speed_km_per_s": 5.47, "transverse_sound_speed_km_per_s": 2.77, "mean_sound_speed_km_per_s": 3.11, "debye_temperature_K": 375, "minimum_lattice_thermal_conductivity_W_per_m_K": 1.0}, "structure": {"cell": {"a": 6.047, "c": 14.208}, "sites": [["Sr", "3a", 0, 0, 0], ["Sr", "6c", 0, 0, 0.2613], ["Te", "3b", 0, 0, 0.5], ["O", "18f", 0.0506, 0.4372, 0.2457]], "relaxed_in": "r²SCAN", "starting_structure": "a calculated one from the Materials Project"}, "ground_state": {"method": "r²SCAN", "program": "dft", "energy_above_hull_meV_per_atom": 20, "magnetic_order": "none"}, "notes_on_the_results": {"notes": ["The crystal is so anisotropic that its polycrystal's shear modulus, and what follows from that, is only a rough guide.", "The remaining notes are on the crystal's structure and ground state.", "The crystal's relaxation began in space group R3 with 10 atoms in the primitive cell, and ended within 0.03 Å of the higher symmetry of space group R-3.", "The crystal lies 20 meV per atom above another structure of this formula, a measured one (COD 8104520) in space group P-1."]}, "run_times": {"this_property": ["r²SCAN relaxation in a fixed cell for the elastic constants, 4 runs (10 atoms, 5×5×5 k-mesh, 4 steps): 6 to 14 s each on 16 vCPUs, summing to 42 s.", "r²SCAN relaxation in a fixed cell for the elastic constants (10 atoms, 5×5×5 k-mesh, 1 step): 14 s on 4 vCPUs (Intel Xeon).", "Together these used 12 vCPU-minutes."]}}